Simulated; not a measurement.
{"formula": "SrSi7N10", "space_group": "Pc", "property": "point defect", "of": {"defect": "P on Si's site", "site": ["Si", "2a", 0.6548, 0.3805, 0.2811]}, "method": {"name": "HSE06 supercell at one k-point, with the atoms held where r²SCAN left them after a search in PBEsol, and corrected for its size", "program": "VASP 6.6.1, with our DFT code for the band gap and the permittivities, and pydefect 0.10.1 for the correction"}, "notes": ["Only the nearest neighbours are listed, so longer bonds may be left out.", "The remaining notes are on the crystal's structure and ground state.", "The gap in r²SCAN is typically 20 to 30% too narrow, by our tests."], "caution": "Some of these results are doubtful; see the notes after them.", "values": {"host_band_gap_eV": 5.32, "stable_charges": null, "transition_levels": [{"charges": "+1/-1", "above_valence_band_eV": null, "below_conduction_band_eV": null}, {"charges": "-1/-3", "above_valence_band_eV": null, "below_conduction_band_eV": null}]}, "structure": {"cell": {"a": 6.835, "b": 6.729, "c": 9.61, "beta": 106.11}, "sites": [["Sr", "2a", 0.005, 0.0507, 0.0054], ["Si", "2a", 0.1015, 0.3761, 0.3556], ["Si", "2a", 0.2852, 0.3654, 0.6721], ["Si", "2a", 0.4121, 0.0258, 0.3372], ["Si", "2a", 0.467, 0.3708, 0.9773], ["Si", "2a", 0.5972, 0.0267, 0.649], ["Si", "2a", 0.6548, 0.3805, 0.2811], ["Si", "2a", 0.8419, 0.395, 0.5913], ["N", "2a", 0.0635, 0.3821, 0.532], ["N", "2a", 0.2037, 0.156, 0.3335], ["N", "2a", 0.2471, 0.416, 0.8405], ["N", "2a", 0.3827, 0.1317, 0.6879], ["N", "2a", 0.4524, 0.4619, 0.1411], ["N", "2a", 0.5043, 0.1175, 0.9931], ["N", "2a", 0.6319, 0.1298, 0.3006], ["N", "2a", 0.6644, 0.4986, 0.4406], ["N", "2a", 0.7952, 0.1659, 0.6437], ["N", "2a", 0.872, 0.422, 0.2263]], "relaxed_in": "r²SCAN", "starting_structure": "a calculated one from the Materials Project"}, "ground_state": {"method": "r²SCAN", "program": "our DFT code", "energy_above_hull_meV_per_atom": 16, "magnetic_order": "none"}, "notes_on_the_results": {"notes": ["Charges from +1 to −3 were calculated, in a supercell of 72 atoms whose images lie 9.6 Å apart. There, at one mean-value k-point, away from Γ, VASP relaxed 22 defect structures with PBEsol, and then, with r²SCAN, the best at each charge that the defect held. A relaxation stops, often at its first step in the second functional, once it is predicted to gain under 4 meV more in the first or 8 meV in the second, and that gain is counted. One that runs out of steps may have up to 50 meV left. The size correction (after Kumagai and Oba) uses a static permittivity of 9 to 25 by axis. Of three sites it is on the one that is lowest at a charge of +1, by 0.04 and 0.09 eV in PBEsol. Its other charges were started only there, and on another site its levels may differ. Of the seven sites that Si has, only three were calculated.", "VASP then ran HSE06 on four of the defect's structures and on the perfect cell, with the atoms held. Those are the states that were stable in r²SCAN or might become so, and the hybrid hasn't tested any other charge. The valence-band top is the perfect cell's highest level, moved by r²SCAN's step from its k-point to the true top, and the gap of 5.3 eV is HSE06's by our DFT code.", "The study in r²SCAN has these doubts. At a charge of −3, but for the move of the conduction-band bottom to HSE06's, electrons are bound hardly more deeply than in the perfect crystal, if at all, and may lie on the host. So that charge isn't counted. Whether a charge more negative than −1 is stable isn't known, since that turns on an energy that this method can't give. The hybrid ran only on its structures, so a level beside a charge of −3 isn't settled here either.", "As the Fermi level rises through the gap, the defect's charge seems to go from +1 to −1, then −3. (+1/−1) isn't settled: at a charge of 0, the search for a trapped electron found only one that has at most a quarter of its orbital on any one atom, and whose depth this method can't give. Such a carrier can still be a small polaron that one atom shares with its neighbours. By r²SCAN or r²SCAN+rVV10, with the self-interaction taken out, most that we examined had over two thirds of their orbital on seven atoms. Whatever that state's energy, the charges +1 and −1 cross 4.20 eV above the valence-band top and 1.13 eV below the conduction-band bottom, so the donor level is at least that deep. The charge of −1 may not be stable at all, since the state at a charge of 0 may lie lower. (−1/−3) isn't settled, and came out 4.85 eV above the valence-band top and 0.48 eV below the conduction-band bottom. It takes more than one electron at once (negative U), and there the charge −2 lies 0.26 eV higher.", "Counting from the valence-band top, the study from r²SCAN's energies, in the same gap, has (+1/−1) unsettled at 4.17 eV; (−1/−3) at 4.97 eV. Not all of that study's levels are settled.", "At a charge of +1, it has 4 N at 1.64 Å, where Si had 4 N at 1.72 Å. At a charge of −1, it has 3 N at 1.59 to 1.72 Å, where Si had 4 N at 1.72 Å (of which 1 N is now 3.00 Å away), and lies 0.9 Å off the site. At a charge of −3, it has 3 N at 1.69 Å, where Si had 4 N at 1.72 Å (of which 1 N is now 2.93 Å away), and one N atom has moved 1.3 Å away from the defect's site.", "HSE06 often makes so wide a gap too narrow, by a few tenths of an eV or, in the widest, by over 2 eV, so levels may lie further from one edge or both than is given, and one just inside the true gap may be missed."], "on_the_method": {"known_error": "Twenty donors' levels were 0.13 eV from measured ones on average, but the eight deeper than 0.1 eV were 0.3 off and the worst 1.2."}}, "run_times": {"this_property": ["Our DFT code, r²SCAN single point (36 atoms, 24 k-points): 22 s on 4 vCPUs (AMD EPYC).", "Our DFT code, HSE06 single point with band energies (36 atoms, 12 k-points, bands at 1 k-point): 1.8 min on 16 vCPUs (AMD EPYC).", "Our DFT code, r²SCAN single point with band energies (36 atoms, 48 k-points, bands at 4 k-points): 13 s on 16 vCPUs (AMD EPYC).", "Our DFT code, r²SCAN DFPT Γ-point phonons, permittivity and Born charges with their ground state (36 atoms, 24 k-points, further k-points of its own for the field's response): 1.7 min on 16 vCPUs (AMD EPYC).", "pydefect, finite-size charge corrections, 35 runs: 2 to 4 s each on 4 vCPUs (AMD EPYC), summing to 98 s.", "Its runs, timed or not, include those on the perfect crystal, and the semilocal search for the defect's structures."]}}